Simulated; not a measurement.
{"formula": "Ca3In4Al2", "space_group": "C2/m", "property": "optical response and colour of a metal", "method": {"name": "r²SCAN", "program": "dft", "known_error": "In our tests on 21 metals, its reflectance near 633 nm missed the measured one by 4 percentage points in the median, but by 19 to 28 in copper, TiN and AuAl₂, and in an earlier test by 38 in VN."}, "notes": ["The spectrum is that of independent particles, without local fields or spin–orbit coupling. The free electrons' damping isn't calculated, but taken as 0.1 eV. The transitions between bands are smeared by 0.1 eV, and their lifetimes, which would smooth peaks and dips, are left out.", "A reflectance is a flat surface's at normal incidence, and the colour is that of its mirror reflection in daylight. They and ε are means over polarisations. The film is free-standing and has that mean ε, and the sunlight is AM1.5G. The sphere is far smaller than the wavelength, and a value for a range is a mean over photon energy.", "The lowest plasmon is taken as the first energy at which ε₁ rises through zero with an ε₂ under 2, or under 5 if that zero is sharp. The strongest peak of energy loss can lie far higher. Over 8 eV ε₁ often grazes zero, so the plasmon can be many eV wide, and another zero could have counted. Its energy hasn't been tested against measurement."], "structure": {"cell": {"a": 11.462, "b": 4.781, "c": 9.127, "beta": 111.6}, "sites": [["Ca", "2a", 0, 0, 0], ["Ca", "4i", 0.3244, 0, 0.3344], ["In", "4i", 0.0709, 0, 0.4027], ["In", "4i", 0.3122, 0, 0.9769], ["Al", "4i", 0.4152, 0, 0.743]], "relaxed_in": "r²SCAN", "starting_structure": "a calculated one from the Alexandria database"}, "values": {"unscreened_plasma_energy_of_free_electrons_eV": 3.24, "least_unscreened_plasma_energy_over_polarisations_eV": 2.72, "polarisation_of_plasmon_and_onset": "in the direction in which the crystal conducts best", "lowest_plasmon_eV": 12.05, "interband_onset_eV": null, "reflectance_percent": {"450 nm": 57, "550 nm": 61, "633 nm": 61, "650 nm": 61}, "permittivity_at_633_nm": {"ε1": -0.97, "ε2": 24}, "interband_ε2": {"0.5 eV": 33, "0.75 eV": 24, "1 eV": 27, "1.25 eV": 30, "1.5 eV": 30, "2 eV": 24, "3 eV": 16, "5 eV": 4.2}, "plasmonic_quality_−ε1/ε2_at_633_nm": 0.04, "colour_CIELAB": {"L*": 82, "a*": -1, "b*": 2, "C*": 2}, "sunlight_absorbed_by_an_opaque_piece_percent": 41, "daylight_through_a_10_nm_film_percent": 19, "width_of_hyperbolic_range_eV": 0.0, "absorption_of_a_small_sphere_in_water_um2_per_um3": {"400 to 700 nm": 15, "700 to 1350 nm": 3.9}, "mean_interband_ε2_from_800_to_2500_nm": 28}, "ground_state": {"method": "r²SCAN", "program": "dft", "energy_above_hull_meV_per_atom": 77, "magnetic_order": "none"}, "notes_on_the_results": {"notes": ["The free electrons' plasma energy is 3.24 eV (3.8 perpendicular to the bc plane, 3.1 along b and 2.7 along c). The plasmon is given for light polarised in the direction in which the crystal conducts best. That polarisation's ε₁ first rises through zero at 0.84 eV, but with an ε₂ of 36 that is too damped to count as a plasmon. The lowest zero that is sharp, or has little loss, is the plasmon at 12.05 eV.", "Up to 8 eV, the mean ε₂ of the transitions between bands has a local peak of 32 at 1.4 eV. For light polarised in the direction in which the crystal conducts best, the ε₂ of the transitions between bands is already over 1 at 0.3 eV, the lowest energy that is looked at, so no onset is given. A clear window, in which it stays under 1 just above the plasmon, is looked for only where the plasmon lies under 5 eV.", "At 633 nm, by axis, ε is −12 + 17i at 52° from a, 1.5 + 29i at 30° from c and 8.1 + 27i along b. Depending on the polarisation, the reflectance runs from 54 to 68%, a contrast of 14 points.", "The absorption of a small sphere of it in water has no strong, clear peak between 0.5 and 5 eV, but rises to 109 μm² per μm³ by 5 eV. The sphere's plasmon needs ε₁ near −3.5 and a small ε₂.", "From 1.28 eV to 2.31 eV, ε₁ is negative for one polarisation and positive for another, and that is the widest of several such stretches. But to count as hyperbolic it has to be larger in size than ε₂ in both, and no such range is 0.05 eV wide. Within that stretch it comes nearest at 1.68 eV, where ε is −14 + 25i at 51° from a and 12 + 24i along b."]}, "run_times": {"this_property": ["r²SCAN single point with independent-particle optics (9 atoms, 288 k-points, 144-point k-mesh for the optics, 125 bands, k·p interpolation between the k-points): 33 s on 16 vCPUs (AMD EPYC)."]}}